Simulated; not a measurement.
{"formula": "Ta3Ir4Ga", "space_group": "Pmmm", "property": "Mössbauer parameters", "of": {"nucleus": "193Ir"}, "method": {"name": "r²SCAN", "program": "dft", "known_error": "These runs use's own PAW data, which differ from the ground state's."}, "notes": ["Spin–orbit coupling is left out, which can move the gradients at and beside Ta and Ir. In our tests it moved some heavy elements' by next to nothing, and Bi's in Bi₂Se₃ by over half."], "values": {"sites": {"Ir1": {"isomer_shift_mm_per_s": 0.94, "quadrupole_splitting_mm_per_s": 0.84, "Vzz_1e21_V_per_m2": 5.31, "asymmetry": 0.41, "Vzz_axis": "along c (towards a neighbouring Ir)"}, "Ir2": {"isomer_shift_mm_per_s": 0.28, "quadrupole_splitting_mm_per_s": 2.42, "Vzz_1e21_V_per_m2": 15.7, "asymmetry": 0.03, "Vzz_axis": "along b"}}, "mean_isomer_shift_mm_per_s": 0.61}, "structure": {"cell": {"a": 2.859, "b": 3.755, "c": 11.525}, "sites": [["Ta", "1a", 0, 0, 0], ["Ta", "2q", 0, 0, 0.2558], ["Ir", "2t", 0.5, 0.5, 0.1253], ["Ir", "2t", 0.5, 0.5, 0.3797], ["Ga", "1c", 0, 0, 0.5]], "relaxed_in": "r²SCAN", "starting_structure": "a calculated one from the Alexandria database"}, "ground_state": {"method": "r²SCAN", "program": "dft", "energy_above_hull_meV_per_atom": 70, "magnetic_order": "none"}, "notes_on_the_results": {"notes": ["The parameters are for atoms at rest. Velocities are for the γ ray of 73 keV. The splitting has the sign of eQVzz, for the ground level's tabulated quadrupole moment Q of +751 mb (Stone, IAEA, INDC(NDS)-0833, 2021). A site's number counts its element's sites in the structure's order.", "By Löwdin's projections in the DFT code, Ir1's d orbitals hold 7.91 electrons, and dxy + dx²−y² − (dxz + dyz)/2 − dz² is +0.02, with z along the axis of Vzz; Ir2's d orbitals hold 7.99 electrons, and dxy + dx²−y² − (dxz + dyz)/2 − dz² is −0.01, with z along the axis of Vzz. These counts move charge from anions to cations, so they compare only between sites with like neighbours, and to about 0.03 electron. A positive imbalance makes Vzz more positive, but uneven p orbitals, which aren't counted, often outweigh it.", "The isomer shift is against Ir metal, from the density at the nucleus by a straight line that is fitted to the measured shifts of 7 sites. So few sites make the known error itself unsure, and five of them are complex ions, which we calculated in salts of our own choice."]}, "run_times": {"this_property": ["r²SCAN single point with electric field gradients (8 atoms, 3,000 k-points): 94 s on 4 vCPUs (Intel Xeon).", "r²SCAN single point with electric field gradients on a coarser k-mesh as a check (8 atoms, 1,440 k-points): 75 s on 4 vCPUs (Intel Xeon).", "r²SCAN single point (8 atoms, 648 k-points): 60 s on 4 vCPUs (Intel Xeon).", "Together these used 15 vCPU-minutes."]}}